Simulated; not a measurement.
{"material": "amorphous SiO₂/largely crystalline HfO₂ with an oxide layer of 75% Po and 25% Ga", "family": "dipole layers between amorphous silica and largely crystalline hafnia", "design": {"dopant": "Po", "codopant": "Ga", "share": 25}, "added_cations_1e14_per_cm2": {"Ga": 1.81, "Po": 5.44}, "method": "Learned potentials made this structure. NEP89 quenched the two films, and PET-MAD relaxed them, and then, with every mass set to 25 u, melted the middle of the stack at 5000 K, held it at 3200 K for 4.5 ps, cooled it to 1400 K in 9 ps and then to 100 K, and relaxed it. r²SCAN at 500 eV (PAW, Γ point, dipole correction) then relaxed it for up to 12 steps, towards 0.12 eV/Å. Atoms tagged 0 stayed where the potentials put them, and those tagged 2 moved as one body. The undoped stacks' and crystalline oxides' values were calculated beforehand in the DFT code, with the same PAW files. A threshold shift is the vacuum step of a blank, which is the same stack with a layer of HfO₂, less this stack's.", "check_against_measurements": "This method missed its check: for six elements, differences between mean shifts were 0.32 V off, where 0.25 was allowed and predicting no change gives 0.44. That supports a large change's direction, and not its size. The other quantities are unchecked. No measured shift was compared for Ga. No measured shift was compared for Po.", "limits": "There is no silicon channel, gate metal or fixed charge, and the layer was put at the interface by hand. The potentials have no explicit long-range electrostatics. PET-MAD's energies favour large dipoles more than r²SCAN's do, so it probably exaggerates differences between layers. The slab's free faces can set its gap. The melt's height is fixed by an assumed volume for each oxide, which the added thickness mostly repeats.", "note": "This is one small glass. Its step scatters from glass to glass by 0.6 to 1.2 V, depending on the layer, so only the mean of many is a prediction. A state's shares are as the DFT code divides it among the atoms, and another division would give other shares.", "zero_of_the_shifts": "The blank only adds HfO₂ to HfO₂, which should shift nothing, yet its vacuum step lies 0.26 ± 0.05 V from that of the stack with no layer, for an unknown cause. So the zero of these shifts is unsure by about that much, and those from the blank were mostly more negative than the measured ones.", "threshold_shift_of_all_cells_V": {"mean": -0.705, "standard_error": 0.066, "cells": 123, "mean_from_the_stack_with_no_layer": -0.446}, "r2SCAN": {"vacuum_step_hafnia_less_silica_eV": -1.506, "slab_gap_eV": 3.474, "highest_filled_state_shares": {"O": 0.82, "Si": 0.02, "Hf": 0.02, "Po": 0.14, "Ga": 0.0}, "lowest_empty_state_shares": {"O": 0.48, "Si": 0.01, "Hf": 0.06, "Po": 0.45, "Ga": 0.0}, "threshold_shift_V": 0.006, "largest_force_left_eV_per_angstrom": 0.076, "dopants": {"Ga": {"effective_coordination_number": 4.84, "oxygen_bond_angstrom": 1.937, "share_of_its_oxygens_on_Si": 0.0, "share_of_its_oxygens_on_Hf": 0.9}, "Po": {"effective_coordination_number": 4.14, "oxygen_bond_angstrom": 2.108, "share_of_its_oxygens_on_Si": 0.39, "share_of_its_oxygens_on_Hf": 0.57}}, "Si_O_Si_bridges": 43, "oxygens_on_one_Si": 10, "O_O_bonds": 0}, "structure_from_the_learned_potentials": {"cell_angstrom": [10.5, 10.5, 29.0], "elements": "O Si O O O O Si O O O Si O O O Si O O Si O Si O Si O O O Si O Si Si O Si Si O O O O Si O O O O O Si O O O O O Si Si Si Si O O O O O O O O Si O O Si Si Si O O Si O Si O O Hf O Hf Hf Hf Hf O Hf O Hf Hf O O Hf O Hf O Hf O Hf O O Hf O O O Hf O Hf O O O O O O O O O O Hf O O O O O O O O O O O Hf Hf Hf O Hf O O Hf O O O O Hf O Hf O Hf O O O O O Po O Po Po O O O O O O Po Ga O O O O O O Po Ga Po", "tags": "01010000100110100100010101110100001000111101111011010101101111101001001111221122122112121211222211111221222112212122211112221221111212111222212111111111111111111111111", "positions_angstrom": [[2.121, 7.28, 5.056], [7.011, 8.644, 9.675], [10.264, 1.556, 7.791], [0.057, 2.258, 16.737], [2.691, 8.242, 7.545], [8.355, 8.876, 6.61], [4.831, 10.38, 5.94], [0.05, 10.174, 5.83], [4.101, 5.518, 13.597], [6.27, 8.581, 8.178], [0.687, 0.964, 6.567], [0.443, 10.156, 10.282], [1.374, 2.206, 9.633], [10.127, 7.461, 5.427], [9.709, 9.302, 10.975], [0.096, 8.623, 7.843], [5.405, 4.219, 6.206], [5.13, 6.294, 9.866], [1.073, 3.748, 7.396], [0.381, 2.865, 8.55], [3.674, 9.359, 5.361], [9.238, 3.231, 10.952], [3.021, 3.514, 5.533], [7.629, 3.986, 14.233], [0.8, 4.905, 5.072], [3.427, 9.301, 12.771], [10.258, 4.183, 14.999], [3.495, 5.171, 12.13], [0.868, 6.426, 5.64], [4.629, 5.164, 10.94], [1.425, 3.586, 5.82], [3.498, 0.993, 8.162], [4.831, 1.484, 5.466], [4.603, 10.494, 7.532], [6.524, 5.856, 12.747], [6.742, 6.724, 6.449], [9.913, 8.779, 6.381], [4.023, 2.496, 7.764], [3.131, 0.488, 9.657], [2.448, 6.373, 11.791], [6.669, 1.117, 12.59], [8.387, 4.418, 11.628], [6.857, 8.356, 6.692], [3.902, 7.348, 9.791], [10.124, 8.24, 12.16], [9.801, 3.659, 9.473], [0.283, 7.354, 14.697], [1.055, 6.288, 7.258], [2.593, 7.546, 10.706], [7.882, 5.064, 13.016], [1.317, 7.613, 8.148], [9.603, 7.74, 13.62], [0.813, 2.128, 5.418], [8.663, 8.607, 9.896], [2.126, 0.716, 7.31], [2.614, 9.023, 11.391], [2.616, 3.799, 12.17], [6.137, 9.443, 5.696], [8.204, 1.99, 10.664], [1.314, 7.421, 9.73], [1.669, 0.761, 10.361], [10.48, 2.976, 12.005], [2.363, 8.91, 13.916], [5.452, 5.758, 6.819], [7.533, 0.651, 11.325], [3.242, 7.932, 6.028], [4.287, 6.706, 6.212], [6.425, 7.229, 10.273], [4.372, 2.923, 6.221], [5.309, 5.519, 8.426], [1.515, 2.653, 12.534], [5.554, 1.987, 17.03], [3.719, 1.818, 19.451], [5.973, 3.699, 15.866], [2.624, 3.32, 21.923], [4.374, 4.735, 22.409], [6.19, 5.469, 19.724], [9.576, 3.728, 19.589], [4.374, 9.982, 22.422], [6.128, 5.847, 22.128], [4.268, 5.891, 17.345], [9.622, 3.317, 21.927], [0.874, 4.732, 22.409], [2.419, 8.768, 19.744], [3.998, 10.035, 16.054], [2.623, 0.595, 22.126], [9.274, 8.165, 19.526], [4.372, 8.608, 23.894], [9.79, 0.744, 19.908], [7.87, 3.359, 23.882], [6.304, 8.808, 19.511], [10.144, 7.587, 17.638], [9.624, 2.066, 23.511], [2.623, 8.568, 21.939], [4.37, 3.363, 23.88], [0.875, 9.98, 22.422], [2.807, 7.263, 18.385], [8.139, 9.852, 20.295], [5.813, 4.59, 18.033], [1.13, 6.046, 18.584], [5.203, 2.476, 14.413], [7.876, 4.732, 22.412], [0.873, 6.166, 23.94], [2.343, 10.064, 18.174], [4.374, 0.924, 23.939], [6.121, 3.322, 21.925], [6.121, 8.57, 21.939], [7.857, 3.086, 16.615], [3.914, 7.185, 15.805], [0.874, 0.922, 23.941], [0.876, 3.361, 23.88], [9.972, 10.246, 18.249], [2.624, 7.313, 23.518], [7.907, 4.564, 20.303], [7.879, 6.166, 23.942], [9.624, 0.589, 22.131], [6.126, 0.595, 22.128], [0.84, 9.988, 20.396], [1.22, 5.818, 16.507], [7.661, 7.155, 20.049], [4.352, 4.696, 20.337], [9.625, 5.845, 22.124], [9.622, 8.566, 21.937], [4.374, 6.168, 23.938], [4.201, 0.702, 17.897], [7.872, 9.98, 22.424], [6.124, 2.07, 23.509], [2.557, 1.769, 16.944], [2.713, 3.383, 19.842], [0.458, 10.044, 15.903], [0.616, 2.234, 19.623], [2.625, 2.071, 23.508], [5.405, 7.103, 18.766], [2.622, 5.847, 22.124], [9.848, 4.968, 18.123], [4.332, 9.43, 20.116], [9.105, 9.296, 16.477], [7.874, 0.921, 23.944], [9.625, 7.313, 23.518], [0.874, 8.608, 23.894], [6.126, 7.316, 23.52], [0.704, 7.459, 19.956], [7.869, 8.607, 23.896], [7.85, 8.653, 17.982], [4.74, 8.378, 12.739], [3.98, 4.226, 16.092], [5.492, 6.936, 14.182], [3.966, 0.33, 13.002], [2.41, 8.684, 15.908], [5.548, 0.549, 14.238], [0.892, 4.686, 20.242], [2.678, 4.641, 18.262], [6.002, 5.736, 15.88], [1.847, 1.2, 11.894], [8.945, 6.233, 13.473], [8.832, 10.347, 11.847], [1.978, 3.462, 15.912], [7.243, 1.422, 17.716], [1.544, 2.378, 14.133], [6.677, 10.123, 10.351], [6.086, 0.057, 18.489], [8.097, 0.519, 16.288], [8.607, 8.638, 14.567], [8.421, 2.041, 19.107], [9.768, 5.963, 16.001], [0.987, 0.674, 17.276], [9.15, 2.426, 15.176]]}, "structure_after_r2SCAN": {"cell_angstrom": [10.5, 10.5, 29.0], "elements": "O Si O O O O Si O O O Si O O O Si O O Si O Si O Si O O O Si O Si Si O Si Si O O O O Si O O O O O Si O O O O O Si Si Si Si O O O O O O O O Si O O Si Si Si O O Si O Si O O Hf O Hf Hf Hf Hf O Hf O Hf Hf O O Hf O Hf O Hf O Hf O O Hf O O O Hf O Hf O O O O O O O O O O Hf O O O O O O O O O O O Hf Hf Hf O Hf O O Hf O O O O Hf O Hf O Hf O O O O O Po O Po Po O O O O O O Po Ga O O O O O O Po Ga Po", "tags": "01010000100110100100010101110100001000111101111011010101101111101001001111221122122112121211222211111221222112212122211112221221111212111222212111111111111111111111111", "positions_angstrom": [[2.121, 7.28, 5.056], [7.044, 8.62, 9.661], [10.264, 1.556, 7.791], [0.262, 2.203, 16.738], [2.691, 8.242, 7.545], [8.355, 8.876, 6.61], [4.831, 10.38, 5.94], [0.05, 10.174, 5.83], [4.105, 5.469, 13.577], [6.27, 8.581, 8.178], [0.687, 0.964, 6.567], [0.472, 10.112, 10.286], [1.358, 2.182, 9.638], [10.127, 7.461, 5.427], [9.754, 9.233, 10.973], [0.096, 8.623, 7.843], [5.405, 4.219, 6.206], [5.157, 6.291, 9.858], [1.073, 3.748, 7.396], [0.381, 2.865, 8.55], [3.674, 9.359, 5.361], [9.308, 3.183, 10.954], [3.021, 3.514, 5.533], [7.764, 3.902, 14.249], [0.8, 4.905, 5.072], [3.539, 9.316, 12.777], [10.421, 4.13, 15.004], [3.518, 5.14, 12.096], [0.868, 6.426, 5.64], [4.675, 5.162, 10.939], [1.425, 3.586, 5.82], [3.498, 0.993, 8.162], [4.831, 1.484, 5.466], [4.603, 10.494, 7.532], [6.592, 5.76, 12.765], [6.742, 6.724, 6.449], [9.913, 8.779, 6.381], [4.023, 2.496, 7.764], [3.142, 0.482, 9.656], [2.485, 6.356, 11.775], [6.753, 1.123, 12.552], [8.407, 4.324, 11.628], [6.857, 8.356, 6.692], [3.932, 7.344, 9.79], [10.214, 8.162, 12.136], [9.835, 3.68, 9.486], [0.479, 7.18, 14.61], [1.055, 6.288, 7.258], [2.628, 7.546, 10.706], [7.954, 4.977, 13.027], [1.317, 7.613, 8.148], [9.758, 7.605, 13.594], [0.813, 2.128, 5.418], [8.696, 8.558, 9.89], [2.126, 0.716, 7.31], [2.706, 9.002, 11.416], [2.655, 3.766, 12.102], [6.137, 9.443, 5.696], [8.349, 1.896, 10.638], [1.342, 7.434, 9.734], [1.678, 0.739, 10.352], [10.529, 2.947, 12.039], [2.512, 8.884, 13.944], [5.452, 5.758, 6.819], [7.617, 0.6, 11.306], [3.242, 7.932, 6.028], [4.287, 6.706, 6.212], [6.454, 7.214, 10.274], [4.372, 2.923, 6.221], [5.309, 5.519, 8.426], [1.58, 2.617, 12.528], [5.759, 1.908, 17.031], [3.914, 1.707, 19.434], [6.178, 3.649, 15.873], [2.847, 3.178, 21.901], [4.597, 4.592, 22.387], [6.417, 5.354, 19.708], [9.791, 3.62, 19.556], [4.596, 9.84, 22.4], [6.351, 5.704, 22.107], [4.471, 5.839, 17.346], [9.846, 3.174, 21.905], [1.096, 4.59, 22.387], [2.633, 8.663, 19.728], [4.191, 9.942, 16.058], [2.846, 0.452, 22.104], [9.501, 8.054, 19.52], [4.596, 8.466, 23.872], [10.002, 0.639, 19.908], [8.093, 3.217, 23.86], [6.535, 8.708, 19.487], [10.39, 7.512, 17.589], [9.848, 1.924, 23.489], [2.846, 8.426, 21.917], [4.593, 3.22, 23.858], [1.098, 9.838, 22.4], [3.015, 7.167, 18.374], [8.359, 9.732, 20.275], [6.038, 4.508, 18.002], [1.342, 5.935, 18.566], [5.329, 2.44, 14.445], [8.099, 4.59, 22.39], [1.096, 6.024, 23.918], [2.534, 9.958, 18.153], [4.597, 0.781, 23.917], [6.344, 3.18, 21.903], [6.344, 8.428, 21.917], [8.075, 3.014, 16.619], [4.04, 7.102, 15.823], [1.097, 0.78, 23.919], [1.1, 3.219, 23.858], [10.178, 10.173, 18.232], [2.847, 7.171, 23.496], [8.126, 4.441, 20.272], [8.102, 6.024, 23.921], [9.846, 0.447, 22.109], [6.349, 0.452, 22.107], [1.041, 9.857, 20.368], [1.438, 5.697, 16.484], [7.895, 7.036, 20.014], [4.571, 4.575, 20.306], [9.848, 5.702, 22.103], [9.845, 8.424, 21.916], [4.597, 6.025, 23.916], [4.418, 0.601, 17.885], [8.095, 9.838, 22.402], [6.347, 1.928, 23.488], [2.776, 1.694, 16.917], [2.931, 3.281, 19.823], [0.678, 9.982, 15.903], [0.838, 2.116, 19.571], [2.848, 1.929, 23.486], [5.622, 7.002, 18.764], [2.846, 5.704, 22.102], [10.049, 4.891, 18.113], [4.545, 9.317, 20.068], [9.306, 9.24, 16.48], [8.097, 0.779, 23.922], [9.848, 7.17, 23.496], [1.097, 8.466, 23.872], [6.349, 7.173, 23.498], [0.921, 7.337, 19.934], [8.092, 8.464, 23.874], [8.074, 8.554, 17.961], [4.906, 8.465, 12.808], [4.17, 4.19, 16.071], [5.531, 6.833, 14.153], [4.023, 0.371, 13.001], [2.568, 8.64, 15.923], [5.644, 0.54, 14.156], [1.108, 4.566, 20.214], [2.884, 4.541, 18.238], [6.183, 5.696, 15.844], [1.869, 1.158, 11.89], [9.036, 6.136, 13.454], [8.862, 10.24, 11.881], [2.2, 3.411, 15.908], [7.445, 1.34, 17.702], [1.683, 2.368, 14.123], [6.734, 10.099, 10.337], [6.309, -0.046, 18.468], [8.297, 0.449, 16.258], [8.818, 8.495, 14.608], [8.639, 1.929, 19.09], [9.989, 5.9, 15.986], [1.194, 0.628, 17.293], [9.371, 2.37, 15.206]]}, "run_times": ["melt and quench of 2 cells with the learned potential PET-MAD, 64 runs (167 atoms): 2,151 to 11,276 s each on 4 vCPUs (AMD EPYC, Intel Xeon).", "r²SCAN relaxation, 127 runs (167 atoms): 520 to 3,984 s each on 16 vCPUs (AMD EPYC, Intel Xeon).", "HSE06 single point, 4 runs (167 atoms): 663 to 1,108 s each on 16 vCPUs (AMD EPYC, Intel Xeon)."]}